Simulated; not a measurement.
{"material": "amorphous Fe₈₃P₁₇", "nominal_atomic_percent": {"Fe": 83.0, "P": 17.0}, "how_its_cells_were_made": "The learned potential PET-OMat-S 1.0 cooled 4 melts of about 100 atoms (starting temperature 1300 to 1600 K) at 15 to 18 K/ps, with its pressure corrected to DFT's, to 45% of their starting temperature, and then to 300 K in a few ps. VASP, in r²SCAN at one k-point, with collinear spin from a ferromagnetic start, then relaxed each glass's atoms and volume at 0 K. So fast a quench leaves more disorder than a real glass has, and the composition may really crystallise or unmix.", "cell": "Number 4 of 4. One cell's values scatter about the glass's.", "atoms_in_the_cell": {"Fe": 81, "P": 16}, "structure": {"method": "A learned potential's quench, relaxed in r²SCAN by VASP.", "cubic_cell_side_angstrom": 10.499, "positions_angstrom": {"Fe": [[2.23, 6.72, 9.53], [5.11, 5.67, 6.77], [9.53, 4.9, 1.91], [7.13, 0.01, 5.21], [3.71, 9.7, 1.68], [9.39, 10.15, 3.41], [3.37, 6.69, 4.89], [3.05, 4.51, 7.8], [0.6, 1.57, 4.15], [1.79, 9.16, 0.22], [3.24, 9.2, 5.2], [2.34, 2.74, 6.09], [9.82, 5.25, 9.31], [5.8, 2.07, 4.15], [3.79, 3.29, 2.39], [8.04, 8.96, 1.35], [10.43, 3.93, 4.06], [5.61, 3.8, 8.42], [7.23, 6.59, 6.16], [1.7, 5.27, 5.61], [3.6, 0.34, 9.77], [8.26, 9.19, 9.25], [1.19, 7.87, 5.68], [5.57, 3.94, 0.69], [2.15, 5.35, 2.93], [4.06, 4.4, 4.65], [3.1, 1.01, 3.76], [5.48, 8.48, 5.77], [5.82, 6.34, 4.25], [8.47, 0.65, 7.41], [9.53, 1.83, 2.05], [1.84, 8.92, 8.09], [8.4, 0.93, 10.13], [7.28, 0.46, 2.66], [5.82, 1.75, 9.7], [9.82, 2.56, 8.8], [1.51, 4.21, 9.61], [4.51, 5.79, 2.31], [8.05, 4.5, 7.63], [0.87, 1.48, 0.02], [7.82, 3.38, 2.81], [7.1, 8.38, 3.7], [5.23, 10.18, 3.6], [10.48, 7.98, 9.63], [6.03, 10.06, 0.31], [6.96, 5.88, 1.68], [1.72, 2.07, 8.33], [4.17, 8.49, 9.7], [1.98, 8.21, 3.03], [7.87, 8.82, 6.7], [6.67, 4.1, 5.45], [6.55, 1.96, 6.67], [1.38, 3.25, 1.78], [0.38, 4.1, 7.27], [5.92, 7.77, 8.08], [8.22, 5.53, 4.1], [3.41, 7.23, 7.36], [5.51, 8.01, 1.59], [3.55, 2.92, 10.09], [1.1, 0.13, 2.18], [0.31, 6.5, 3.74], [4.08, 1.73, 7.92], [10.04, 10.19, 5.87], [7.98, 3.77, 10.49], [4.65, 0.66, 5.82], [10.4, 1.96, 6.46], [6.95, 5.62, 9.38], [8.62, 1.8, 4.6], [8.77, 6.78, 0.3], [6.18, 10.31, 7.97], [0.87, 6.44, 7.71], [0.85, 6.31, 1.01], [4.53, 5.89, 9.63], [9.73, 6.04, 6.05], [5.0, 1.35, 1.62], [2.01, 0.37, 6.49], [3.13, 7.31, 1.2], [0.09, 0.05, 8.59], [9.25, 8.09, 4.79], [10.43, 8.38, 1.89], [8.56, 6.98, 8.21]], "P": [[8.79, 7.1, 2.63], [4.66, 3.21, 6.37], [2.14, 3.33, 3.99], [10.08, 8.42, 7.35], [10.03, 10.06, 0.42], [7.08, 2.02, 1.12], [8.93, 3.82, 5.71], [3.99, 9.63, 7.51], [7.61, 2.45, 8.55], [4.4, 8.08, 3.48], [1.21, 9.92, 4.35], [6.65, 7.75, 10.25], [10.21, 3.46, 0.31], [2.78, 1.34, 1.28], [2.99, 4.97, 0.75], [5.85, 4.28, 3.21]]}}, "density": {"method": "The volume that VASP's r²SCAN gave after the learned potential's quench.", "known_error": "Against 31 measured amorphous metals it was 3% high on average, and its root-mean-square error in a change was 9%.", "g_per_cm3": 7.2}}